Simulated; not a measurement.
{"step": "Rh(CH2CHCH2)3* → Rh(CH2CHCH2)2(CH2CHCH)* + H*", "covered_by": "O*, 14 in the cell, or 7.9 a nm²", "face": "Rh(211)", "about": "Part of a network of reactions for the thermal atomic layer deposition of Rh on itself. The slab was cut from the crystal at rev-vdW-DF2's lattice (a = 3.811 Å), and is 8.4 Å thick, with its lowest 50% of atoms held. It has (111) terraces three atoms wide, between (100) steps. In rev-vdW-DF2's tests of this slab with Cl, CO and an adatom, a finer k-mesh than the energies' moved an energy of adsorption by up to 0.02 eV (1.3%), a wider cell (where the site was the same) by 0.006 eV (0.4%), and more held layers by 0.03 eV (1.7%), where the percentages are of those energies' mean size. The clean slab has no moment in rev-vdW-DF2, but r²SCAN+rVV10 has a magnetic state that is 2 meV an atom lower, which isn't used.", "method": "Plane-wave PAW DFT in our DFT code. rev-vdW-DF2 made the structures and vibrations, from starts that learned potentials proposed, and r²SCAN+rVV10, optB88-vdW and RPBE are single points on those structures. optB88-vdW is close kin to rev-vdW-DF2, so their agreement shows little. RPBE has no dispersion, so it binds large fragments too weakly, to the slab and to each other. A star marks what is adsorbed. Energies are electronic, with no zero-point energy unless they say so. PET-MAD ran with D3 dispersion. The slab is Rh120, with its lowest 60 atoms held, in a cell of 1.78 nm² by 25 Å, with a dipole correction. Its k-mesh is 2×2 shifted for structures and 2×2 shifted for energies, which are extrapolated from a Gaussian smearing of 0.2 eV. Each energy had a search for lower electronic states. rev-vdW-DF2's also tested for a magnet, and the other methods have spin only where it found one. In a bond or a structure the slab's atoms are marked (s) and the layer's (l), and z is from the slab's highest atom under the layer alone. Atoms count as bonded within 1.22 times the sum of their covalent radii plus 0.1 Å, and hollows of different stacking aren't told apart. Wavenumbers are with the slab held still, so by the reduced mass the stretch of a bond to one of its atoms is too low, by up to about half where that atom is much the lighter. The layer is held still too, so the stretch of a heavy atom's bond to one of its light atoms can be several times too low. The layer's copies are spectators, and whatever the equation names is added to them. Every structure has that same count, which stay whole on the slab but are arranged anew, and its energy is taken against the layer alone, as its own search arranged it, which needn't be the lowest way. What is added can squeeze the spectators into the rest of a small cell, which can cost more than on a wide face at this coverage. Only a metal atom that is added, bare or in a complex, may bond to spectators, and not if one of its ligands is their like. Any other bond to one counts as another species, and so as another step. Whether such a layer would form, or last at a process's temperature, isn't tested here. Each reactant and product is at its lowest found, in a cell of its own with the whole layer. But Rh(CH2CHCH2)3* was sought by landing the free molecule, so a lower form may lie behind a barrier. A path may pass through such a form, and the values still count from the given one.", "the_layer_alone_in_rev-vdW-DF2": {"copies_by_their_bonds": {"O to 3 Rh": 13, "O to 2 Rh": 1}}, "search": "The learned potential PET-MAD began 18 scans and 40 guesses with the bonds half made, tried tops in 64 further arrangements of the spectators, and refined the lowest. Another search began from a low pose of Rh(CH2CHCH2)3* that DFT had relaxed. DFT tried only the lowest few paths, and a lower one may exist. Moves between sites, of the spectators too, are taken to be faster than the step.", "known_errors": ["Against 15 barriers of small molecules on Ru, Rh, Ir and NiAl, derived from measurements (three are those of functionals that match molecular beams, one of them RPBE), the mean absolute error was 0.41 eV (46% of the mean size) in rev-vdW-DF2, 0.50 (55%) in r²SCAN+rVV10, 0.35 (39%) in optB88-vdW and 0.16 (18%) in RPBE. On average rev-vdW-DF2 put the 7 from the gas 0.56 eV (77%) too low, the 5 splittings on the surface 0.29 eV (31%) too low and the 3 recombinations 0.28 eV (22%) too high. In rev-vdW-DF2, 29 differences between them of over 0.2 eV (0.87 on average) were 58% off, and 86% had the right sign. So rev-vdW-DF2 missed our pass mark (0.2 eV and 25%, with differences under 50% off and 85% right in sign). RPBE met it. Trends between faces are barely tested. No measured case had a halogen, a precursor or a large ligand, or was on Mo or a silicide.", "In all 26 whole reactions that were checked against tabulated enthalpies (of metal halides, carbonyls and RuO₄), all four methods put the way from the gaseous precursor to the film too far uphill, by a mean 1.6 to 1.9 eV a molecule (47% to 57% of the mean size). Their spread doesn't show this error, and how it's shared among the steps is unknown.", "That check is of clean faces. Among spectators only two values were checked, water's binding among O on Ru and CO's barrier to burning among O on Rh (with 0.44 of a layer, against the measured 0.5), and the mean absolute error was 0.18 eV (20% of the mean size) in rev-vdW-DF2, 0.33 (37%) in r²SCAN+rVV10, 0.18 (21%) in optB88-vdW and 0.27 (30%) in RPBE. These are too few for a pass.", "A lower arrangement may exist. A fragment that is no step's reactant has seldom had such a start.", "Of 161 random states and tops on covered faces, a search twice as long from another seed found one lower by over 0.1 eV for 29 (18%), by 1.12 eV at most, and only a higher one for 25. It found one for 1 of the 2 that had none.", "In 14 random cases with no spin in the narrower cells, VASP's r²SCAN+rVV10 gave the saddles' heights over their two ends within 0.008 eV of this program's on average (1.0% of their mean size), and 0.04 eV at worst."], "outcome": "The top is a saddle that was converged on DFT's forces, with a negative curvature along its mode. DFT relaxations from its two sides gave the structures before and after it. Those could stop at 0.05 eV/Å, so either may be a shelf and no true minimum.", "top_above_the_reactants_eV": {"covered": {"rev-vdW-DF2": 0.36, "r²SCAN+rVV10": 0.34, "optB88-vdW": 0.49, "RPBE": 0.49, "range": "0.15 eV, 36% of their mean size (0.15 eV without RPBE)"}, "clean": {"rev-vdW-DF2": 0.48, "r²SCAN+rVV10": 0.53, "optB88-vdW": 0.54, "RPBE": 0.63}}, "top_above_the_free_molecule_eV": {"covered": {"rev-vdW-DF2": -1.58, "r²SCAN+rVV10": -2.18, "optB88-vdW": -1.49, "RPBE": 1.31, "range": "3.49 eV, 213% of their mean size (0.69 eV without RPBE)", "signs": "differ, but only by RPBE's"}, "clean": {"rev-vdW-DF2": -3.81, "r²SCAN+rVV10": -4.45, "optB88-vdW": -3.62, "RPBE": -1.06}}, "rise_of_the_top_from_the_clean_face_eV": {"rev-vdW-DF2": 2.24, "r²SCAN+rVV10": 2.27, "optB88-vdW": 2.13, "RPBE": 2.37, "range": "0.24 eV, 11% of their mean size (0.14 eV without RPBE)", "signs": "agree"}, "entrance": "PET-MAD pressed the molecule through the layer onto the slab and lifted it off in several ways, and DFT relaxed only the highest point of the lowest one or two, with the height of its centre held and springs that keep its bonds from stretching far, which can raise it. A point whose layer then moved by over 0.8 Å is passed over, so the easiest way in may be lower. It lay 3.1 Å from the slab, and at -0.37 eV against the free molecule in rev-vdW-DF2. So no clear barrier over the gas was seen, but the potential may hide one further in. The layer moved by up to 0.3 Å in that relaxation, so a point further in may lie higher.", "rates": {"about": "By transition-state theory, at kT/h over the highest in free energy of the top and the two sides, with no tunnelling, diffusion or count of equivalent paths. Where two fragments meet, a constant is per site, and is to be multiplied by both coverages. The adsorbate's atoms vibrate harmonically on a rigid slab, with imaginary modes and those under 50 cm⁻¹ raised to that, which understates the entropy of what is loosely bound. They leave out the layer's own vibrations and the entropy of its arrangements. The products apart have no energy here, so no rise to them is counted.", "°C": [200, 300, 400], "forward": {"rev-vdW-DF2_zero_point_change_to_the_top_eV": -0.16, "rev-vdW-DF2_prefactor_over_the_top_at_300_°C_per_s": "3.6e+12", "log10_rate_constant_per_s": {"rev-vdW-DF2": [10.3, 10.8, 11.1], "r²SCAN+rVV10": [10.6, 11.0, 11.2], "optB88-vdW": [8.9, 9.6, 10.1], "RPBE": [9.0, 9.6, 10.1], "range": [1.7, 1.4, 1.1], "range_without_RPBE": [1.7, 1.4, 1.1]}}, "from_the_gas": {"about": "Of an ideal gas that is trapped at every collision, and then either leaves or takes this step, on 15 sites a nm². It assumes a free way to where the path begins, which may be a ready hole in the layer, so the real chance may be orders of magnitude lower.", "collisions_per_site_and_s_at_10_Pa": [5400.0, 4900.0, 4500.0], "log10_chance_per_collision_if_the_way_in_is_free": {"rev-vdW-DF2": [0.0, 0.0, 0.0], "r²SCAN+rVV10": [0.0, 0.0, 0.0], "optB88-vdW": [0.0, 0.0, 0.0], "RPBE": [-20.0, -17.7, -16.0], "range": [20.0, 17.7, 16.0], "range_without_RPBE": [0.0, 0.0, 0.0]}}}, "in_rev-vdW-DF2": {"apart": {"Rh(CH2CHCH2)3*": "Rh to 4 Rh; C to 1 Rh (×5)"}, "along_the_path": {"before": {"eV_against_the_top_on_the_structures_mesh": -0.37, "parting_C15–H17_Å": 1.1, "bonded": "Rh to 4 Rh; C to 1 Rh (×5)"}, "top": {"eV_against_the_top_on_the_structures_mesh": 0.0, "parting_C15–H17_Å": 1.48, "bonded": "Rh to 4 Rh; C to 1 Rh (×6); H to 1 Rh"}, "after": {"eV_against_the_top_on_the_structures_mesh": -0.62, "parting_C15–H17_Å": 2.69, "bonded": "Rh to 4 Rh; C to 1 Rh (×6); H to 3 Rh"}}, "at_the_top": {"bonds_to_the_slab_Å": {"Rh1–Rh(s)": [2.69, 2.71, 2.74, 2.93], "C5–Rh(s)": [2.23], "C7–Rh(s)": [2.18], "C10–Rh(s)": [2.19], "C13–Rh(s)": [2.13], "C15–Rh(s)": [2.23], "H17–Rh(s)": [1.71], "C23–Rh(s)": [2.12]}, "own_bonds_Å": {"Rh1–C2": 2.1, "C2–C5": 1.47, "C5–C7": 1.42, "C10–C13": 1.41, "Rh1–C15": 2.06, "C13–C15": 1.49, "Rh1–C18": 2.12, "Rh1–C21": 2.24, "C18–C21": 1.42, "C21–C23": 1.47}, "bader_charge_e": 0.28, "bader_charges_e": {"Rh1": 0.39, "C2": -0.06, "C5": -0.07, "C7": -0.11, "C10": -0.11, "C13": -0.07, "C15": -0.2, "C18": -0.08, "C21": -0.06, "C23": -0.09}, "work_function_eV": {"the_layer_alone": 5.82, "with_it": 5.15}, "wavenumbers_cm-1": "730i 64 111 122 135 143 162 181 219 225 242 249 266 305 312 340 354 388 409 419 455 465 545 560 571 640 703 711 734 762 792 864 881 883 900 911 952 954 960 971 988 1017 1020 1038 1062 1075 1124 1169 1193 1202 1204 1228 1348 1351 1356 1404 1412 1447 1448 1453 1535 2888 2934 2949 3006 3010 3012 3017 3037 3041 3056 3068 3096 3103 3105", "to_the_nearest_spectators_Å": ["H9–O(l) 2.25", "H6–O(l) 2.45", "H12–O(l) 2.48"], "structure_Å": "Rh1 0.00 0.00 0.93; C2 -1.13 1.18 2.25; H3 -2.00 0.61 2.59; H4 -0.46 1.36 3.10; C5 -1.53 2.47 1.66; H6 -0.73 3.16 1.36; C7 -2.79 3.06 1.93; H8 -3.54 2.49 2.50; H9 -2.85 4.14 2.02; C10 4.14 1.36 1.84; H11 5.01 0.84 2.22; H12 4.15 2.45 1.97; C13 2.93 0.64 1.66; H14 2.94 -0.41 1.94; C15 1.58 1.23 1.41; H16 1.28 1.96 2.20; H17 1.77 2.47 0.63; C18 0.57 -1.08 2.66; H19 1.51 -1.61 2.47; H20 0.55 -0.45 3.55; C21 -0.63 -1.71 2.22; H22 -1.57 -1.44 2.70; C23 -0.60 -3.04 1.59; H24 -1.10 -3.79 2.22; H25 0.41 -3.37 1.30; Rh(s) -0.40 -0.15 -1.75; Rh(s) 1.44 1.58 -0.79; Rh(s) 1.98 -1.05 -0.96; Rh(s) -2.38 -0.55 -0.19; Rh(s) -2.89 2.21 -0.08; Rh(s) 3.88 0.75 -0.25; Rh(s) -1.85 -3.20 -0.10; O(l) -3.60 6.06 1.12; O(l) -0.46 5.17 -0.01; O(l) 3.58 4.69 1.09"}}, "notes": ["Rh(CH2CHCH2)3* is bound differently on the clean face (Rh to 5 Rh; C to 1 Rh (×3); C to 2 Rh (×3); H to 1 Rh (×2)), so the two faces' values are of unlike states.", "In RPBE the reactant lies above the free molecule at this structure, so barriers and rates from that state mean little there."], "doubts": ["Some of these results are doubtful; see the notes after them."], "notes_on_the_results": {"doubts": ["In rev-vdW-DF2 2 of 4 starts of Rh(CH2CHCH2)3* on the clean face didn't stay as they were. The lowest of those became Rh(CH2CHCH2)2* + CH2CHCH2*, 0.73 eV below the given state, which may be short-lived.", "On PET-MAD 13 of 112 starts of Rh(CH2CHCH2)3* on the clean face broke up, so it may split as it lands. Its state is only the lowest that stayed whole."]}, "run_times": ["a search for a fragment's layers with the learned potential PET-MAD (160 atoms): 5,590 s on 16 vCPUs (Intel Xeon).", "anneals by molecular dynamics, and relaxations with a learned potential, and not DFT (134 atoms): 45 s on one shared H100.", "relaxations with a learned potential, and not DFT (134 atoms): 1 s on one shared H100.", "rev-vdW-DF2 relaxation of a slab in our DFT code, 4 runs (134 atoms): 206 to 1,100 s each on 16 vCPUs (AMD EPYC, Intel Xeon).", "rev-vdW-DF2 single point on a slab in our DFT code, with a search for lower electronic states, 4 runs (134 to 159 atoms): 62 to 1,194 s each on 16 vCPUs (AMD EPYC, Intel Xeon).", "a search for a fragment's poses with the learned potential PET-MAD (145 atoms): 4,305 s on 16 vCPUs (Intel Xeon).", "a search for a step's saddles with the learned potential PET-MAD, 3 runs (145 to 159 atoms): 2,154 to 3,057 s each on 16 vCPUs (AMD EPYC, Intel Xeon).", "a search for a fragment's poses among spectators with the learned potential PET-MAD (159 atoms): 3,311 s on 16 vCPUs (Intel Xeon).", "rev-vdW-DF2 search for a saddle and its ends in our DFT code, with the learned potential PET-MAD choosing the steps, 2 runs (159 atoms): 2,734 to 10,084 s each on 16 vCPUs (AMD EPYC, Intel Xeon).", "r²SCAN+rVV10 single point on a slab in our DFT code, with a search for lower electronic states, 2 runs (134 to 159 atoms): 393 to 736 s each on 16 vCPUs (Intel Xeon).", "optB88-vdW single point on a slab in our DFT code, with a search for lower electronic states, 2 runs (134 to 159 atoms): 95 to 202 s each on 16 vCPUs (AMD EPYC, Intel Xeon).", "RPBE single point on a slab in our DFT code, with a search for lower electronic states, 2 runs (134 to 159 atoms): 96 to 152 s each on 16 vCPUs (AMD EPYC, Intel Xeon).", "rev-vdW-DF2 force constants of an adsorbate by finite differences in our DFT code, 5 runs (159 atoms): 1,440 to 2,200 s each on 16 vCPUs (AMD EPYC, Intel Xeon)."]}